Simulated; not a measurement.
{"formula": "V4SiSe8", "space_group": "F-43m", "property": "relaxed structure and formation energy", "method": {"name": "r²SCAN", "program": "dft", "known_error": "On magnetic metals in our tests, it missed measured formation enthalpies by 0.08 eV per atom and volumes by 2% on average. Its competing phases and elements may have used any of our builds. Put on one zero, their energies agreed within 0.13 meV per atom in nine of ten, but about one magnetic run in fifty ended in another state."}, "notes": ["A learned potential took the relaxation's first steps, and DFT finished it. No distortion of lower symmetry was looked for, except any that an order of spins or orbitals brings, so the crystal may be unstable against one.", "The hull is built from a list of measured and predicted phases of these elements, in the same method. Most of those were relaxed by a learned potential and then loosely by DFT, which in a few left the potential's cell as it was.", "In our tests the cohesive energies of 22 transition metals missed by 0.4 eV per atom on average, and a compound carries its elements' errors in proportion.", "A label such as Se1 counts that element's sites, in the structure's order.", "The formation energy is relative to bcc V, diamond Si and trigonal Se.", "Our list of phases has no other structure of this formula, so none was compared.", "r²SCAN can give a metal moments that are too large, or that the real one lacks, and can choose the wrong order."], "caution": "Some of these results are doubtful; see the notes after them.", "structure": {"cell": {"a": 10.255}, "sites": [["V", "16e", 0.3931, 0.3931, 0.3931], ["Si", "4a", 0, 0, 0], ["Se", "16e", 0.1318, 0.1318, 0.1318], ["Se", "16e", 0.6286, 0.6286, 0.6286]], "relaxed_in": "r²SCAN", "before_relaxation": {"source": "a calculated one, made by putting other elements into a structure from the Materials Project or the Crystallography Open Database and relaxing it with the learned potential PET-OMat", "space_group": "F-43m", "cell": {"a": 10.153}, "sites": [["V", "16e", 0.3991, 0.3991, 0.3991], ["Si", "4a", 0, 0, 0], ["Se", "16e", 0.1348, 0.1348, 0.1348], ["Se", "16e", 0.6322, 0.6322, 0.6322]]}}, "values": {"formation_energy_eV_per_atom": -0.853, "energy_above_hull_meV_per_atom": 40, "cohesive_energy_eV_per_atom": 4.2, "band_gap_eV": 0.0, "states_at_fermi_level_per_eV_per_atom": 0.06, "unenhanced_sommerfeld_coefficient_mJ_per_K2_per_mol_of_atoms": 0.15, "density_g_per_cm3": 5.32, "volume_Å3_per_atom": 20.74, "magnetic_order": "antiferromagnetic", "kind_of_order_is_decided_in_this_method": true, "net_moment_μB_per_formula_unit": 0.0, "dimensions_of_bonding": 3, "is_polar": false, "nearest_neighbours_Å": {"Si–Se": 2.34, "V–Se": 2.44}, "neighbours": {"V": "6 Se (3 at 2.44 and 3 at 2.70 Å) and 3 V at 3.10 Å [VSe₆ octahedron, uneven bonds, angles 79 to 100°]", "Si": "4 Se at 2.34 Å [SiSe₄ tetrahedron]", "Se1": "1 Si at 2.34 Å and 3 V at 2.70 Å", "Se2": "3 V at 2.44 Å"}, "lowest_mixture_of_other_formulas": [{"formula": "V5Se8", "space_group": "C2/m", "share_of_atoms": 0.5, "formation_energy_eV_per_atom": -0.98, "structure_is_from": "the Materials Project"}, {"formula": "V3Se4", "space_group": "C2/m", "share_of_atoms": 0.269, "formation_energy_eV_per_atom": -1.047, "structure_is_from": "the Materials Project"}, {"formula": "SiSe2", "space_group": "P2_1/c", "share_of_atoms": 0.231, "formation_energy_eV_per_atom": -0.526, "structure_is_by_analogy": true}], "energy_above_that_mixture_meV_per_atom": 40}, "notes_on_the_results": {"notes": ["The states at the Fermi level are averaged over about 0.1 eV. Its bands overlap so little that this average may be what gives it most of them, so they and the Sommerfeld coefficient are only rough.", "Through its 6 Se, V shares edges with 6 V, and corners with 3 Si. Through its 4 Se, Si shares corners with 12 V.", "The SiSe₂ in the mixture lies 9 meV per atom below a measured form, which is in space group Ibam (COD 2107125).", "The relaxed crystal is itself among the listed phases, one built by analogy with a form of GeV₄Se₈.", "In its magnetic order, a distortion strains the crystal by up to 1.0% and shifts atoms by up to 0.04 Å, which is averaged out in the structure that is given. Before that averaging, V has 6 Se at 2.41 to 2.71 Å.", "Any gap is under 0.05 eV, as the valence and conduction bands touch or nearly do.", "Its bands, in r²SCAN, touch or overlap only slightly, and that functional can close a real gap."]}, "run_times": {"relaxation_and_ground_state": ["The learned potential PET-OMat, first guess at the structure, which DFT may not use (13 atoms): 7 s on 4 vCPUs (Intel Xeon).", "r²SCAN single point, 4 runs (13 atoms, spin-polarised): from 22 s (5×5×5 k-mesh, light settings) to 77 s (7×7×7 k-mesh) on 4 vCPUs (AMD EPYC), summing to 2.7 min.", "r²SCAN relaxation (13 atoms, 6×6×6 k-mesh, spin-polarised, 6 steps): 2.5 min on 16 vCPUs (AMD EPYC).", "r²SCAN single point, 7 runs (13 atoms): from 12 s (5×5×5 k-mesh, light settings) to 48 s (7×7×7 k-mesh, spin-polarised) on 4 vCPUs (AMD EPYC), summing to 3.2 min.", "r²SCAN single point, 10 runs (spin-polarised): from 15 s (26 atoms, 64 k-points, light settings) to 36 s (13 atoms, 6×6×6 k-mesh) on 16 vCPUs (AMD EPYC), summing to 4.1 min.", "r²SCAN relaxation, 5 runs (spin-polarised): from 16 s (13 atoms, 5×5×5 k-mesh, 6 steps) to 54 s (13 atoms, 6×6×6 k-mesh, 8 steps) on 16 vCPUs (AMD EPYC), summing to 3.1 min.", "r²SCAN single point with band energies, 3 runs (26 atoms, 108 k-points, spin-polarised): from 35 s (bands at 6 k-points) to 1.9 min (bands at 66 k-points) on 16 vCPUs (AMD EPYC), summing to 3.2 min.", "Together these used 3.9 vCPU-hours."]}}